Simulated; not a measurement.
{"formula": "Y2Mn2Ge2C", "space_group": "C2/m", "property": "altermagnetism and spin splitting", "method": {"name": "r²SCAN", "program": "dft", "known_error": "Its classing of a given order agreed with a second analysis for all 137 antiferromagnets in our tests, so it is as sure as the calculated order and structure."}, "notes": ["These values belong to the calculated collinear order, which may well not be the real one, and another order would have others.", "The remaining notes are on the crystal's structure and ground state.", "r²SCAN can give a metal moments that are too large, or that the real one lacks, and can choose the wrong order."], "values": {"is_altermagnet": false, "largest_spin_moment_within_a_sphere_μB": 2.7}, "structure": {"cell": {"a": 10.975, "b": 3.895, "c": 7.062, "beta": 126.83}, "sites": [["Y", "4i", 0.4358, 0, 0.7146], ["Mn", "4i", 0.1995, 0, 0.0812], ["Ge", "4i", 0.1455, 0, 0.6744], ["C", "2a", 0, 0, 0]], "relaxed_in": "r²SCAN", "starting_structure": "a calculated one from the Open Quantum Materials Database"}, "ground_state": {"method": "r²SCAN", "program": "dft", "energy_above_hull_meV_per_atom": 0, "magnetic_order": "antiferromagnetic"}, "notes_on_the_results": {"notes": ["In the calculated order, spins are opposed in all of the Mn–Mn pairs at 2.80 Å and in all at 3.80 Å. The real crystal's pattern can be another.", "It isn't an altermagnet, since an inversion takes one spin's atoms to the other's, which makes the two spins' bands the same at every k-point. None of the orders that were searched is one."]}}